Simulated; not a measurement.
{"material": "amorphous SiO₂/largely crystalline HfO₂ with an oxide layer of 50% Al and 50% In", "family": "dipole layers between amorphous silica and largely crystalline hafnia", "design": {"dopant": "Al", "codopant": "In", "share": 50}, "added_cations_1e14_per_cm2": {"Al": 3.63, "In": 3.63}, "method": "Learned potentials made this structure. NEP89 quenched the two films, and PET-MAD relaxed them, and then, with every mass set to 25 u, melted the middle of the stack at 5000 K, held it at 3200 K for 4.5 ps, cooled it to 1400 K in 9 ps and then to 100 K, and relaxed it. r²SCAN at 500 eV (PAW, Γ point, dipole correction) then relaxed it for up to 12 steps, towards 0.12 eV/Å. Atoms tagged 0 stayed where the potentials put them, and those tagged 2 moved as one body. The undoped stacks' and crystalline oxides' values were calculated beforehand in the DFT code, with the same PAW files. A threshold shift is the vacuum step of a blank, which is the same stack with a layer of HfO₂, less this stack's.", "check_against_measurements": "This method missed its check: for six elements, differences between mean shifts were 0.32 V off, where 0.25 was allowed and predicting no change gives 0.44. That supports a large change's direction, and not its size. The other quantities are unchecked. Measured with Al alone, in other stacks: +40 mV for each 10¹⁴/cm² (Suarez-Segovia et al., IEEE Electron Device Letters), and +0.12 V for 0.56 nm of its oxide (Zheng et al., IEEE Transactions on Electron Devices, 2022). No measured shift was compared for In.", "limits": "There is no silicon channel, gate metal or fixed charge, and the layer was put at the interface by hand. The potentials have no explicit long-range electrostatics. PET-MAD's energies favour large dipoles more than r²SCAN's do, so it probably exaggerates differences between layers. The slab's free faces can set its gap. The melt's height is fixed by an assumed volume for each oxide, which the added thickness mostly repeats.", "note": "This is one small glass. Its step scatters from glass to glass by 0.6 to 1.2 V, depending on the layer, so only the mean of many is a prediction. A state's shares are as the DFT code divides it among the atoms, and another division would give other shares.", "zero_of_the_shifts": "The blank only adds HfO₂ to HfO₂, which should shift nothing, yet its vacuum step lies 0.26 ± 0.05 V from that of the stack with no layer, for an unknown cause. So the zero of these shifts is unsure by about that much, and those from the blank were mostly more negative than the measured ones.", "threshold_shift_of_all_cells_V": {"mean": 0.037, "standard_error": 0.075, "cells": 128, "mean_from_the_stack_with_no_layer": 0.302}, "r2SCAN": {"vacuum_step_hafnia_less_silica_eV": -0.366, "slab_gap_eV": 2.345, "highest_filled_state_shares": {"O": 0.95, "Si": 0.0, "Hf": 0.05, "In": 0.0, "Al": 0.0}, "lowest_empty_state_shares": {"O": 0.54, "Si": 0.04, "Hf": 0.03, "In": 0.36, "Al": 0.03}, "threshold_shift_V": -1.495, "largest_force_left_eV_per_angstrom": 0.114, "dopants": {"Al": {"effective_coordination_number": 3.86, "oxygen_bond_angstrom": 1.765, "share_of_its_oxygens_on_Si": 0.6, "share_of_its_oxygens_on_Hf": 0.33}, "In": {"effective_coordination_number": 4.49, "oxygen_bond_angstrom": 2.114, "share_of_its_oxygens_on_Si": 0.72, "share_of_its_oxygens_on_Hf": 0.39}}, "Si_O_Si_bridges": 39, "oxygens_on_one_Si": 20, "O_O_bonds": 0}, "structure_from_the_learned_potentials": {"cell_angstrom": [10.5, 10.5, 29.0], "elements": "O O O O Si O Si O O O O O Si O O Si Si Si O Si Si O O O Si O Si O O Si O O O Si O O O O O Si Si O O Si O O O O O Si Si O O O O O O Si Si O Si O O O Si Si O O Si O O Si O Hf Hf O O O O O O O O O O O O Hf O O Hf Hf O O O Hf Hf O O Hf O Hf Hf O Hf Hf Hf Hf O O Hf O Hf O O O O O O O O O O Hf O O O O Hf Hf Hf Hf O O O O Hf O Hf O O Hf O O O O O In O In In O O O Al O Al In O O O Al O Al", "tags": "01001111001000010100011011110001001000001110110010001011111100011010110121211222221112211222122211121112112111222212111121112122211212222221211111111111111111111111", "positions_angstrom": [[7.958, 3.794, 7.802], [6.372, 8.776, 10.159], [5.118, 6.359, 5.502], [9.864, 5.05, 6.251], [2.859, 9.766, 9.715], [0.649, 2.749, 9.81], [3.522, 3.405, 11.257], [8.337, 9.955, 11.507], [9.252, 0.925, 7.953], [0.346, 1.408, 5.82], [3.942, 4.722, 12.034], [6.62, 9.999, 7.816], [1.799, 3.466, 8.764], [5.679, 4.941, 7.591], [5.818, 0.955, 5.643], [8.092, 8.667, 17.629], [1.825, 1.175, 6.498], [4.627, 9.395, 13.453], [1.164, 7.209, 6.709], [4.845, 2.131, 6.194], [5.746, 4.946, 5.958], [6.382, 3.767, 9.907], [7.063, 2.631, 12.39], [1.703, 10.051, 6.503], [1.184, 1.6, 11.03], [4.467, 8.156, 12.466], [8.095, 5.978, 13.142], [7.958, 4.985, 11.806], [5.318, 7.782, 7.831], [0.31, 5.913, 7.283], [3.46, 8.271, 6.157], [2.061, 2.826, 11.885], [8.858, 8.914, 8.982], [5.643, 9.071, 8.765], [2.587, 8.867, 11.033], [2.117, 8.838, 8.582], [7.311, 4.863, 5.493], [4.976, 3.59, 5.442], [1.847, 2.175, 7.786], [2.095, 8.552, 6.984], [9.673, 7.541, 9.548], [7.278, 9.985, 18.041], [8.648, 2.746, 10.397], [9.296, 1.217, 6.324], [7.303, 5.054, 14.282], [3.098, 3.715, 9.681], [4.357, 10.012, 9.083], [9.771, 6.56, 8.308], [8.551, 7.338, 10.727], [6.4, 3.652, 8.275], [5.002, 7.804, 6.231], [8.697, 2.614, 5.748], [0.248, 9.165, 12.311], [8.28, 0.032, 5.774], [10.324, 0.572, 10.551], [9.117, 10.477, 13.736], [0.579, 7.434, 10.352], [7.954, 8.836, 10.399], [9.812, 10.47, 12.132], [1.691, 7.136, 12.864], [6.719, 10.214, 6.178], [3.318, 1.574, 5.92], [5.481, 2.404, 7.704], [9.378, 2.577, 14.484], [9.303, 1.006, 15.041], [8.514, 4.124, 6.305], [2.326, 0.732, 10.228], [6.064, 8.851, 5.554], [7.508, 3.593, 11.103], [9.627, 6.144, 13.602], [1.253, 4.799, 8.015], [1.283, 8.142, 11.634], [6.247, 2.383, 21.735], [9.095, 6.074, 19.448], [7.711, 2.38, 23.127], [4.76, 2.62, 17.762], [10.225, 4.144, 19.95], [0.993, 5.883, 21.738], [0.994, 9.387, 21.734], [0.996, 2.386, 21.744], [8.969, 9.396, 21.537], [3.758, 7.637, 23.494], [4.769, 7.562, 19.956], [9.998, 2.601, 17.812], [2.431, 7.252, 18.91], [6.564, 4.128, 23.557], [3.721, 9.397, 21.538], [0.765, 7.693, 17.807], [7.838, 4.454, 19.19], [3.756, 4.135, 23.504], [5.134, 7.631, 22.028], [7.716, 5.88, 23.126], [6.956, 3.198, 16.505], [1.319, 7.636, 23.547], [8.972, 2.384, 21.545], [5.128, 0.633, 22.027], [3.737, 5.841, 19.357], [5.291, 8.677, 14.786], [7.755, 0.876, 15.572], [10.378, 0.636, 22.029], [4.456, 8.429, 17.501], [5.372, 7.313, 16.322], [0.432, 0.592, 17.998], [6.569, 7.631, 23.553], [1.007, 3.994, 18.304], [3.65, 9.106, 19.213], [7.716, 9.384, 23.124], [8.859, 2.559, 19.488], [4.352, 0.506, 19.68], [10.038, 0.843, 19.76], [2.466, 5.883, 23.124], [6.243, 9.382, 21.738], [2.464, 2.384, 23.132], [9.004, 4.135, 23.501], [2.457, 4.191, 19.693], [1.312, 0.633, 23.556], [5.216, 5.753, 17.738], [4.073, 5.968, 15.113], [7.854, 7.348, 18.535], [7.354, 7.403, 13.106], [9.003, 0.632, 23.502], [10.372, 7.538, 19.846], [4.831, 0.304, 16.58], [6.185, 4.029, 18.208], [6.561, 0.633, 23.553], [4.517, 2.168, 11.445], [3.754, 0.636, 23.5], [1.315, 4.137, 23.558], [10.381, 7.636, 22.025], [3.626, 2.394, 19.386], [6.443, 1.089, 17.25], [10.38, 4.132, 22.033], [0.905, 7.376, 15.833], [8.971, 5.886, 21.541], [9.008, 7.637, 23.494], [3.723, 5.881, 21.541], [2.465, 9.388, 23.122], [3.721, 2.388, 21.546], [5.128, 4.129, 22.032], [1.793, 9.62, 18.298], [6.245, 5.879, 21.742], [7.275, 3.15, 14.58], [4.983, 4.094, 19.89], [1.939, 1.979, 18.332], [0.411, 1.31, 12.57], [3.434, 10.433, 13.762], [7.032, 2.063, 18.933], [0.95, 3.018, 13.836], [5.444, 2.305, 14.267], [3.738, 6.41, 13.072], [7.391, 9.118, 14.181], [7.407, 8.154, 16.166], [10.42, 5.759, 17.91], [5.92, 10.367, 12.974], [5.619, 1.609, 12.631], [2.6, 2.934, 15.14], [0.641, 6.57, 14.307], [3.807, 1.326, 15.254], [1.473, 4.992, 14.411], [2.488, 4.873, 17.245], [9.69, 9.082, 17.56], [2.822, 4.726, 15.572], [0.057, 0.682, 15.949], [9.581, 1.745, 9.407]]}, "structure_after_r2SCAN": {"cell_angstrom": [10.5, 10.5, 29.0], "elements": "O O O O Si O Si O O O O O Si O O Si Si Si O Si Si O O O Si O Si O O Si O O O Si O O O O O Si Si O O Si O O O O O Si Si O O O O O O Si Si O Si O O O Si Si O O Si O O Si O Hf Hf O O O O O O O O O O O O Hf O O Hf Hf O O O Hf Hf O O Hf O Hf Hf O Hf Hf Hf Hf O O Hf O Hf O O O O O O O O O O Hf O O O O Hf Hf Hf Hf O O O O Hf O Hf O O Hf O O O O O In O In In O O O Al O Al In O O O Al O Al", "tags": "01001111001000010100011011110001001000001110110010001011111100011010110121211222221112211222122211121112112111222212111121112122211212222221211111111111111111111111", "positions_angstrom": [[7.958, 3.794, 7.802], [6.365, 8.742, 10.143], [5.118, 6.359, 5.502], [9.864, 5.05, 6.251], [2.857, 9.768, 9.709], [0.648, 2.758, 9.8], [3.544, 3.341, 11.227], [8.327, 10.002, 11.392], [9.252, 0.925, 7.953], [0.346, 1.408, 5.82], [4.0, 4.647, 11.998], [6.62, 9.999, 7.816], [1.799, 3.466, 8.764], [5.679, 4.941, 7.591], [5.818, 0.955, 5.643], [8.029, 8.408, 17.529], [1.825, 1.175, 6.498], [4.596, 9.3, 13.376], [1.164, 7.209, 6.709], [4.845, 2.131, 6.194], [5.746, 4.946, 5.958], [6.361, 3.743, 9.895], [7.031, 2.55, 12.336], [1.703, 10.051, 6.503], [1.202, 1.584, 10.996], [4.444, 8.125, 12.289], [8.047, 5.95, 13.12], [7.87, 4.941, 11.802], [5.318, 7.782, 7.831], [0.31, 5.913, 7.283], [3.46, 8.271, 6.157], [2.083, 2.779, 11.855], [8.858, 8.914, 8.982], [5.643, 9.071, 8.765], [2.545, 8.896, 11.023], [2.117, 8.838, 8.582], [7.311, 4.863, 5.493], [4.976, 3.59, 5.442], [1.847, 2.175, 7.786], [2.095, 8.552, 6.984], [9.676, 7.545, 9.538], [7.205, 9.686, 18.028], [8.65, 2.741, 10.387], [9.296, 1.217, 6.324], [7.227, 5.053, 14.283], [3.11, 3.695, 9.658], [4.357, 10.012, 9.083], [9.771, 6.56, 8.308], [8.562, 7.33, 10.718], [6.4, 3.652, 8.275], [5.002, 7.804, 6.231], [8.697, 2.614, 5.748], [0.208, 9.1, 12.246], [8.28, 0.032, 5.774], [10.355, 0.557, 10.496], [9.09, 10.411, 13.598], [0.595, 7.399, 10.304], [7.942, 8.817, 10.382], [9.807, 10.428, 12.055], [1.689, 7.052, 12.79], [6.719, 10.214, 6.178], [3.318, 1.574, 5.92], [5.481, 2.404, 7.704], [9.281, 2.436, 14.446], [9.288, 0.842, 14.945], [8.514, 4.124, 6.305], [2.342, 0.745, 10.17], [6.064, 8.851, 5.554], [7.479, 3.546, 11.086], [9.596, 6.032, 13.523], [1.253, 4.799, 8.015], [1.276, 8.1, 11.601], [6.129, 2.026, 21.517], [9.011, 5.725, 19.231], [7.593, 2.023, 22.91], [4.665, 2.279, 17.488], [10.136, 3.801, 19.725], [0.876, 5.526, 21.52], [0.876, 9.03, 21.517], [0.878, 2.029, 21.526], [8.851, 9.039, 21.319], [3.64, 7.28, 23.276], [4.687, 7.19, 19.734], [9.905, 2.285, 17.609], [2.316, 6.974, 18.834], [6.446, 3.771, 23.339], [3.603, 9.04, 21.32], [0.692, 7.425, 17.702], [7.754, 4.14, 18.952], [3.638, 3.778, 23.286], [5.016, 7.274, 21.81], [7.598, 5.523, 22.908], [6.977, 2.877, 16.363], [1.201, 7.278, 23.329], [8.854, 2.027, 21.327], [5.01, 0.276, 21.809], [3.615, 5.502, 19.109], [5.201, 8.416, 14.629], [7.808, 0.466, 15.548], [10.26, 0.279, 21.812], [4.33, 8.146, 17.327], [5.327, 7.081, 16.181], [0.375, 0.286, 17.798], [6.451, 7.274, 23.335], [0.93, 3.681, 18.112], [3.551, 8.759, 19.072], [7.598, 9.028, 22.906], [8.768, 2.231, 19.285], [4.27, 0.182, 19.469], [9.962, 0.529, 19.542], [2.348, 5.526, 22.906], [6.125, 9.025, 21.52], [2.347, 2.027, 22.914], [8.886, 3.778, 23.283], [2.342, 3.828, 19.514], [1.194, 0.276, 23.338], [5.171, 5.453, 17.517], [4.021, 5.802, 14.976], [7.798, 7.029, 18.338], [7.364, 7.395, 13.055], [8.885, 0.275, 23.284], [10.252, 7.219, 19.636], [4.925, -0.04, 16.289], [6.096, 3.723, 18.003], [6.443, 0.276, 23.335], [4.523, 2.087, 11.382], [3.636, 0.279, 23.282], [1.197, 3.78, 23.341], [10.263, 7.279, 21.807], [3.548, 2.057, 19.17], [6.429, 0.762, 17.128], [10.262, 3.775, 21.815], [0.911, 7.201, 15.726], [8.853, 5.529, 21.323], [8.89, 7.28, 23.276], [3.605, 5.524, 21.323], [2.347, 9.031, 22.904], [3.603, 2.031, 21.328], [5.01, 3.772, 21.814], [1.716, 9.323, 18.136], [6.127, 5.522, 21.524], [7.248, 3.132, 14.461], [4.867, 3.749, 19.645], [1.886, 1.678, 18.074], [0.416, 1.264, 12.515], [3.444, 10.378, 13.693], [6.905, 1.794, 18.795], [0.916, 2.879, 13.822], [5.425, 2.232, 14.212], [3.792, 6.378, 12.972], [7.331, 9.075, 14.206], [7.334, 7.966, 16.059], [10.359, 5.444, 17.708], [5.918, 10.276, 12.957], [5.584, 1.508, 12.6], [2.556, 2.81, 15.109], [0.624, 6.438, 14.2], [3.816, 1.242, 15.277], [1.405, 4.842, 14.337], [2.48, 4.721, 17.177], [9.618, 8.846, 17.402], [2.775, 4.606, 15.482], [0.113, 0.499, 15.742], [9.59, 1.745, 9.402]]}, "run_times": ["melt and quench of 2 cells with the learned potential PET-MAD, 64 runs (164 atoms): 1,983 to 5,738 s each on 4 vCPUs (AMD EPYC, Intel Xeon).", "r²SCAN relaxation, 128 runs (164 atoms): 97 to 1,461 s each on 16 vCPUs (AMD EPYC, Intel Xeon).", "HSE06 single point, 4 runs (164 atoms): 412 to 609 s each on 16 vCPUs (AMD EPYC)."]}